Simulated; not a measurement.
{"formula": "MnTi2Te4", "space_group": "C2/m", "property": "plasma frequency and Fermi velocity", "method": {"name": "r²SCAN", "program": "The DFT code and BoltzTraP2 26.3.1", "known_error": "In our tests on 28 metals, its plasma frequencies missed the measured ones by 13% in the median and were mostly too high, most of all in the magnets Fe and FeSn, at 1.7 and 2.6 times the measured."}, "notes": ["BoltzTraP2 interpolated the bands from 2576 irreducible k-points. The sums over the Fermi surface are at 300 K, without spin–orbit coupling. The plasma frequency is Drude's, unscreened. All electrons are taken to have one mean free path λ, which isn't calculated. Correlations that make electrons heavier are left out.", "These are the figures of the magnetic order that is given, and can change much with that order.", "The remaining notes are on the crystal's structure and ground state.", "r²SCAN can give a metal moments that are too large, or that the real one lacks, and can choose the wrong order."], "caution": "Some of these results are doubtful; see the notes after them.", "values": {"plasma_frequency_eV": 1.25, "rms_fermi_velocity_1e5_m_per_s": 2.59, "resistivity_times_mean_free_path_1e-16_ohm_m2": 91.9, "lowest_plasma_frequency_eV": 0.99, "highest_plasma_frequency_eV": 1.39, "resistivity_times_mean_free_path_along_best_axis_1e-16_ohm_m2": 75.7, "resistivity_times_mean_free_path_along_worst_axis_1e-16_ohm_m2": 140, "spin_polarisation_of_current_percent": -3}, "structure": {"cell": {"a": 14.772, "b": 3.931, "c": 6.934, "beta": 117.54}, "sites": [["Mn", "2a", 0, 0, 0], ["Ti", "4i", 0.2508, 0, 0.2928], ["Te", "4i", 0.1139, 0, 0.4569], ["Te", "4i", 0.3627, 0, 0.0291]], "relaxed_in": "r²SCAN", "starting_structure": "a calculated one from the Alexandria database"}, "ground_state": {"method": "r²SCAN", "program": "dft", "energy_above_hull_meV_per_atom": 0, "magnetic_order": "ferrimagnetic", "kind_of_order_is_decided_in_this_method": false}, "notes_on_the_results": {"notes": ["The plasma frequency is 1.39 eV along b, 1.34 at 26° from the normal to the ab plane and 0.99 at 7° from [10−1], with a root mean square of 1.25.", "The resistivity times λ is 75.7 × 10⁻¹⁶ Ω m² along b, 81.4 at 22° from the normal to the ab plane and 140 at 3° from [10−1], with a harmonic mean of 91.9.", "The mean plasma frequency is 0.87 eV for the majority spin and 0.90 eV for the minority spin, which add in squares. In these sums the two spins have 0.06 and 0.17 states per eV and atom, with root-mean-square velocities of 3.59 and 2.15 × 10⁵ m/s. With one relaxation time, the current's spin polarisation is 3%, in favour of the minority spin.", "In this method it has few carriers, whose number rests on a slight overlap of the bands, so these figures are only rough.", "The remaining notes are on the crystal's structure and ground state.", "The magnetic order is undecided, since the lowest states are too close to rank with confidence."]}, "run_times": {"this_property": ["r²SCAN single point with band energies, 9 runs (7 atoms, 640 k-points, spin-polarised): from 24 s (bands at 320 k-points) to 48 s (bands at 858 k-points) on 16 vCPUs (AMD EPYC), summing to 5.1 min.", "BoltzTraP2, band interpolation and Boltzmann transport, 4 runs (7 atoms): from 5 s (9 bands, 121 irreducible k-points) to 38 s (10 bands, 2,576 irreducible k-points) on 4 vCPUs, summing to 57 s.", "Together these used 86 vCPU-minutes."]}}